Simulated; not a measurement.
{"formula": "Li3MnSiO4(CO3)", "space_group": "P2_1/m", "property": "relaxed structure and formation energy", "method": {"name": "r²SCAN+U (U = 1.7 eV on Mn)", "program": "dft", "known_error": "On oxides and halides with a U in our tests, it missed measured formation enthalpies by 0.03 eV per atom and volumes by 1% on average. Its competing phases and elements may have used any of our builds. Put on one zero, their energies agreed within 0.13 meV per atom in nine of ten, but about one magnetic run in fifty ended in another state."}, "notes": ["A learned potential took the relaxation's first steps, and DFT finished it. No distortion of lower symmetry was looked for, except any that an order of spins or orbitals brings, so the crystal may be unstable against one.", "The hull is built from a list of measured and predicted phases of these elements, in the same method. Most of those were relaxed by a learned potential and then loosely by DFT, which in a few left the potential's cell as it was.", "The energies of the metals with a U, and of O₂, F₂ and Cl₂, each have a shift that is fitted to measured formation enthalpies.", "A label such as Li1 counts that element's sites, in the structure's order.", "Its gap is called direct or indirect in the zone of the magnetic cell, which is twice as large as the crystal's primitive cell and folds its bands.", "In our tests on oxides, the gap in r²SCAN with a U missed measured ones by 0.5 eV on average, and was about as often too wide as too narrow.", "r²SCAN+U can choose the wrong magnetic order, or give one to a crystal that really has none."], "caution": "Some of these results are doubtful; see the notes after them.", "structure": {"cell": {"a": 4.966, "b": 6.214, "c": 8.452, "beta": 93.94}, "sites": [["Li", "2e", 0.2257, 0.25, 0.1169], ["Li", "4f", 0.2565, 0.5287, 0.7216], ["Mn", "2e", 0.8085, 0.25, 0.6691], ["Si", "2e", 0.2827, 0.25, 0.4228], ["C", "2e", 0.7139, 0.25, 0.9676], ["O", "2e", 0.1735, 0.25, 0.5986], ["O", "2e", 0.5465, 0.25, 0.8413], ["O", "2e", 0.6102, 0.25, 0.439], ["O", "2e", 0.6195, 0.25, 0.1052], ["O", "2e", 0.9649, 0.25, 0.9474], ["O", "4f", 0.166, 0.0522, 0.3094]], "relaxed_in": "r²SCAN+U (U = 1.7 eV on Mn)", "before_relaxation": {"source": "a calculated one from the Materials Project", "space_group": "P2_1/m", "cell": {"a": 5.064, "b": 6.317, "c": 8.545, "beta": 93.44}, "sites": [["Li", "2e", 0.2433, 0.25, 0.1159], ["Li", "4f", 0.243, 0.5336, 0.7171], ["Mn", "2e", 0.8053, 0.25, 0.6693], ["Si", "2e", 0.2867, 0.25, 0.425], ["C", "2e", 0.7301, 0.25, 0.972], ["O", "2e", 0.1753, 0.25, 0.6009], ["O", "2e", 0.5595, 0.25, 0.8489], ["O", "2e", 0.6111, 0.25, 0.4413], ["O", "2e", 0.6392, 0.25, 0.1107], ["O", "2e", 0.9776, 0.25, 0.9479], ["O", "4f", 0.1722, 0.0533, 0.3117]]}}, "values": {"formation_energy_eV_per_atom": -2.328, "energy_above_hull_meV_per_atom": 42, "band_gap_eV": 1.97, "gap_is_direct": false, "least_direct_gap_eV": 1.99, "density_g_per_cm3": 2.91, "volume_Å3_per_atom": 10.01, "magnetic_order": "antiferromagnetic", "kind_of_order_is_decided_in_this_method": true, "net_moment_μB_per_formula_unit": 0.0, "dimensions_of_bonding": 3, "is_polar": false, "nearest_neighbours_Å": {"C–O": 1.27, "Si–O": 1.62, "Li–O": 1.86, "Mn–O": 1.89}, "neighbours": {"Li1": "4 O (1 at 1.86, 1 at 1.97 and 2 at 2.08 Å) [LiO₄, with angles of 73, 104, 118 and 127°]", "Li2": "5 O (4 at 2.05 to 2.10 and 1 at 2.43 Å) [1 more O at 2.90 Å]", "Mn": "6 O (5 at 1.89 to 2.12 and 1 at 2.43 Å) [MnO₆ octahedron, uneven bonds, angles 59 to 112°]", "Si": "4 O (2 at 1.62 and 2 at 1.64 Å) [SiO₄ tetrahedron, angles 97 to 114°]", "C": "3 O (1 at 1.27, 1 at 1.28 and 1 at 1.31 Å)", "O1 and O3": "1 Si at 1.62 Å, 1 Mn at 1.95 to 2.12 Å and 2 Li at 2.05 to 2.07 Å", "O2": "1 C at 1.31 Å, 1 Mn at 2.02 Å (C–O–Mn 101°) and 2 Li at 2.43 Å", "O4": "1 C at 1.28 Å and 3 Li (1 at 1.97 and 2 at 2.07 Å)", "O5": "1 C at 1.27 Å, 1 Li at 1.86 Å and 1 Mn at 2.43 Å", "O6": "1 Si at 1.64 Å, 1 Mn at 1.89 Å and 2 Li at 2.08 and 2.10 Å"}, "shortest_distances_of_other_pairs_Å": {"Li–Si": 2.58, "Mn–C": 2.6, "Li–Li": 2.75, "Li–Mn": 2.83, "Mn–Si": 3.23, "Si–Si": 3.95}, "lowest_mixture_of_other_formulas": [{"formula": "Li2CO3", "space_group": "C2/c", "share_of_atoms": 0.462, "formation_energy_eV_per_atom": -2.098, "structure_is_from": "the Materials Project"}, {"formula": "Li2Si2O5", "space_group": "Ccc2", "share_of_atoms": 0.297, "formation_energy_eV_per_atom": -2.916, "structure_is_from": "the Materials Project"}, {"formula": "Mn7SiO12", "space_group": "I4_1/acd", "share_of_atoms": 0.188, "formation_energy_eV_per_atom": -2.225}, {"formula": "Li5Mn7O16", "space_group": "Pnnm", "share_of_atoms": 0.044, "formation_energy_eV_per_atom": -2.078, "structure_is_from": "the Materials Project"}, {"formula": "Li2SiO3", "space_group": "Cmc2_1", "share_of_atoms": 0.009, "formation_energy_eV_per_atom": -2.808, "structure_is_from": "the Materials Project"}], "energy_above_that_mixture_meV_per_atom": 42}, "notes_on_the_results": {"notes": ["Through its 4 O, Li1 shares an edge with 1 Si, and corners with 4 Li (Li–O–Li 98 to 102°), 3 Mn and 2 C. Through its 5 O, Li2 shares edges with 2 Li and 1 Mn, and corners with 2 Li (Li–O–Li 98 to 102°), 2 Mn, 3 Si and 2 C. Through its 6 O, Mn shares edges with 2 Li and 1 C, and corners with 7 Li and 4 Si. Through its 4 O, Si shares an edge with 1 Li, and corners with 6 Li and 4 Mn. Through its 3 O, C shares an edge with 1 Mn, and corners with 6 Li.", "The formation energy is relative to bcc Li, Mn's fitted energy, diamond Si, graphite and O₂'s fitted energy.", "No other structure of this formula was found to lie lower.", "Occupations of the d shells' natural orbitals, out of 1 for each spin, with U = 1.7 eV on Mn: Mn, majority 1.00 × 2, 0.99 × 2, 0.44 and minority 0.24, 0.14, 0.08, 0.06, 0.05.", "The electrons with a U may settle in several states, and this is the lowest that a search found in this cell."]}, "run_times": {"relaxation_and_ground_state": ["The learned potential PET-OMat, first guess at the structure, which DFT may not use (26 atoms): 10 s on 4 vCPUs (Intel Xeon).", "r²SCAN+U single point, 4 runs (26 atoms, 36 k-points, spin-polarised): from 25 s (light settings) to 53 s on 4 vCPUs (Intel Xeon), summing to 2.4 min.", "r²SCAN+U single point, 16 runs (spin-polarised): from 10 s (26 atoms, 48 k-points, light settings) to 38 s (52 atoms, 80 k-points) on 16 vCPUs (Intel Xeon), summing to 4.5 min.", "r²SCAN+U search for the lowest filling of the orbitals (26 atoms, 12 k-points, spin-polarised, light settings): 74 s on 4 vCPUs (Intel Xeon).", "r²SCAN+U search for the lowest filling of the orbitals (52 atoms, 8 k-points, spin-polarised, light settings): 16 s on 16 vCPUs (Intel Xeon).", "r²SCAN+U relaxation (26 atoms, 36 k-points, spin-polarised, 7 steps): 26 s on 16 vCPUs (Intel Xeon).", "r²SCAN+U single point with band energies, 2 runs (52 atoms, 80 k-points, spin-polarised): 1.7 min (bands at 74 k-points) and 3.9 min (bands at 126 k-points) on 16 vCPUs (Intel Xeon).", "Together these used 3.2 vCPU-hours."]}}